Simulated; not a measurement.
{"formula": "ScRu", "space_group": "Pm-3m", "property": "shifts of the vibrations at Γ with pressure", "method": {"name": "harmonic modes at Γ, from force constants by perturbation theory in r²SCAN, in cells with 2% less and more volume, with the shape and atoms relaxed", "program": "The DFT code, with our own scripts for the modes and their slopes", "known_error": "In our only test on a metal, Sb, the slope was nearly twice the measured one, while in 14 insulators without moments, half of 62 measured slopes, all under 10 cm⁻¹ per GPa, were met within 0.4."}, "notes": ["A Grüneisen parameter is −d ln ν/d ln V, and a slope is that times the frequency over the bulk modulus, both at zero pressure and 0 K.", "In our tests on 20 non-magnetic metals in r²SCAN, 1.5 times the k-points along each axis changed the highest line's Grüneisen parameter by 3% or less in 18, and by 10 and 14% in the other two.", "In our tests, two codes' Grüneisen parameters differed by up to 0.15 for lines above 170 cm⁻¹, and mostly by up to 0.4 for those from 90 to 150, and none under 90 was compared.", "The k-points can move a metal's low modes far: in our tests a denser mesh raised one by half in one metal, and made a large imaginary one real in another."], "caution": "Some of these results are doubtful; see the notes after them.", "structure": {"cell": {"a": 3.193}, "sites": [["Sc", "1a", 0, 0, 0], ["Ru", "1b", 0.5, 0.5, 0.5]], "relaxed_in": "r²SCAN", "starting_structure": "a measured one from the Crystallography Open Database"}, "values": {"highest_mode_slope_cm-1_per_GPa": 2.5, "highest_mode_gruneisen_parameter": 1.78, "least_gruneisen_parameter_of_modes_from_50_cm-1": 1.78, "modes": [{"frequency_cm-1": 214, "symmetry": "T1u", "allowed_in": "infrared", "gruneisen_parameter": 1.78, "slope_cm-1_per_GPa": 2.5, "kinetic_energy_and_motion": "Sc 69%, Ru 31%"}], "bulk_modulus_GPa": 151}, "ground_state": {"method": "r²SCAN", "program": "dft", "energy_above_hull_meV_per_atom": 0, "magnetic_order": "none"}, "notes_on_the_results": {"notes": ["If it's really a metal, free electrons largely hide the infrared lines.", "A separate calculation of its harmonic spectrum, by frozen waves, found no imaginary mode at its own wavevectors."]}, "run_times": {"this_property": ["r²SCAN relaxation in a fixed cell, 3 runs (2 atoms, 6,912 k-points, 1 step): 6 to 7 s each on 4 vCPUs (AMD EPYC), summing to 19 s.", "r²SCAN DFPT Γ-point phonons with their ground state, 3 runs (2 atoms, 6,912 k-points): 23 to 31 s each on 16 vCPUs (AMD EPYC), summing to 83 s.", "Together these used 23 vCPU-minutes."]}}